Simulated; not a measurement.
{"formula": "K4LaCe3S8", "space_group": "R-3m", "property": "orbital make-up of the electronic states", "method": {"name": "r²SCAN+rVV10, with Löwdin's projections of the states", "program": "our DFT code", "known_error": "In our tests on 61 crystals, our DFT code and VASP agreed within 0.05 eV on a centre and 1 point on a share nine times in ten, but another choice of orbitals often changes a share by 10 to 60% of itself, and typically moves a centre by 0.1 eV, or by 0.3 for an early metal's d and 0.7 for a metal's p."}, "notes": ["Our DFT code projects the states on free atoms' orbitals, made orthogonal by Löwdin's method, and our own script averages over energy, so counts and shares are approximate.", "A shell's centre is the mean energy of the middle 80% of its filled states, over all its element's atoms, and its marks are the means around their 10% and 90% points. Its count includes its share of the bonds, so a formally empty shell has one too.", "Energies are from the valence-band top, and states are counted down to −12 eV, or −17 for K 3p, La 5d, Ce 5d and S 3p. A shell may have gaps between its marks, so its centre is a mean and needn't be a level. Weight in a distant band can pull a mark far out, and the centre too.", "The shares of the highest filled and the lowest empty state are means over any states that are degenerate with them. Those within 0.3 eV can differ, since a flatter band nearby can outweigh that state.", "The rest of the states lies in shells that aren't named, such as most elements' outer s, or in no orbital, as between the atoms. Most metals' empty p shells aren't projected on, so their neighbours' counts and shares take in part of that weight.", "The d shells of La and Ce are wide enough to take in part of the neighbours' states, so their weight in the filled states can be too high.", "The f shell of La is empty in the free atom, so its count is mixed in from other states, and its weight in the filled states depends much on the projection.", "These states are calculated without spin–orbit coupling, which would split Ce 4f.", "The remaining notes are on the crystal's structure and ground state.", "r²SCAN leaves the 4f electron of trivalent Ce at the Fermi level, which can make an insulator a metal. A partly filled 4f shell has several states in r²SCAN, and a calculation can end in one that is up to 0.1 eV per atom above the lowest.", "r²SCAN+rVV10 can choose the wrong magnetic order, or give one to a crystal that really has none."], "caution": "The crystal's structure or ground state is in some doubt; see the notes after the results.", "values": {"filled_shells": {"K 3p": {"electrons_per_atom": 6.0, "centre_eV": -14.43, "lower_mark_eV": -14.6, "upper_mark_eV": -14.2}, "La 5d": {"electrons_per_atom": 1.7, "centre_eV": null, "lower_mark_eV": null, "upper_mark_eV": -2.8}, "La 4f": {"electrons_per_atom": 0.2, "centre_eV": -2.54, "lower_mark_eV": -3.4, "upper_mark_eV": -2.2}, "Ce 5d": {"electrons_per_atom": 1.7, "centre_eV": null, "lower_mark_eV": null, "upper_mark_eV": -2.8}, "Ce 4f": {"electrons_per_atom": 1.2, "centre_eV": -0.31, "lower_mark_eV": -2.5, "upper_mark_eV": 0.0}, "S 3p": {"electrons_per_atom": 4.8, "centre_eV": -3.02, "lower_mark_eV": -3.9, "upper_mark_eV": -2.3}}, "shares_within_0.3_eV_of_the_valence_band_top_percent": {"Ce 4f": 99}, "shares_within_0.3_eV_of_the_conduction_band_bottom_percent": {"Ce 4f": 83, "Ce 5d": 9, "La 5d": 3, "S 3p": 2, "the rest": 3}, "shares_of_the_highest_filled_state_percent": {"Ce 4f": 100}, "shares_of_the_lowest_empty_state_percent": {"Ce 5d": 61, "La 5d": 15, "S 3p": 8, "the rest": 17}, "other_spins_edge_below_the_valence_band_top_eV": 2.06, "other_spins_edge_above_the_conduction_band_bottom_eV": 0.12, "top_and_bottom_have_opposite_spins": false}, "structure": {"cell": {"a": 8.465, "c": 21.76}, "sites": [["K", "3a", 0, 0, 0], ["K", "9e", 0.5, 0, 0], ["La", "3b", 0, 0, 0.5], ["Ce", "9d", 0.5, 0, 0.5], ["S", "6c", 0, 0, 0.2366], ["S", "18h", 0.1654, 0.8346, 0.0964]], "relaxed_in": "r²SCAN+rVV10", "starting_structure": "a calculated one from the Alexandria database"}, "ground_state": {"method": "r²SCAN+rVV10", "program": "our DFT code", "energy_above_hull_meV_per_atom": 0, "magnetic_order": "ferromagnetic", "kind_of_order_is_decided_in_this_method": false}, "notes_on_the_results": {"notes": ["Part of La 5d lies far down, among the s bands, which pull its lower mark down to −12.6 eV, and can pull its centre too, which comes out at −4.31 eV, so neither is given as a value.", "Part of Ce 5d lies far down, among the s bands, which pull its lower mark down to −12.6 eV, and can pull its centre too, which comes out at −4.32 eV, so neither is given as a value.", "The highest energy at which K 3p holds most of the states is −14.30 eV, and the next band begins 1.10 eV above that.", "The remaining notes are on the crystal's structure and ground state.", "The magnetic order is undecided, since the lowest states are too close to rank with confidence.", "Beside the open 4f shell of trivalent Ce, the gap in r²SCAN+rVV10 usually opens at the 4f levels, and one of this size was typically a third of HSE06's in our tests."]}, "run_times": {"this_property": ["Our DFT code, r²SCAN+rVV10 single point with density of states (16 atoms, 5×5×5 k-mesh, 8×8×8 k-mesh for the density of states, spin-polarised): 63 s on 16 vCPUs (AMD EPYC)."]}}